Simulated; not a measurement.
{"step": "CCHC(CHC)CHC* → CCHCCHC* + CHC*", "face": "Co(0001)", "about": "Part of a network of reactions for the thermal atomic layer deposition of Co on itself. The slab was cut from the crystal at rev-vdW-DF2's lattice (a = 2.478, c = 4.003 Å), and is 6.0 Å thick, with its lowest 50% of atoms held. It's a magnet in rev-vdW-DF2, with up to 1.7 μB on an atom, and the learned potentials that proposed its structures take no spin. In rev-vdW-DF2's tests of this slab with Cl, CO and an adatom, a finer k-mesh than the energies' moved an energy of adsorption by up to 0.02 eV (1.2%), a wider cell (where the site was the same) by 0.01 eV (0.7%), and more held layers by 0.02 eV (0.9%), where the percentages are of those energies' mean size. r²SCAN+rVV10 makes the clean slab a stronger magnet than rev-vdW-DF2 does (1.80 μB an atom against 1.67), and can stand apart on it: counted from CH₄ and H₂, it puts a C atom 0.67 eV higher, against at most 0.13 on the pure metals without spin.", "method": "Plane-wave PAW DFT in our DFT code. rev-vdW-DF2 made the structures and vibrations, from starts that learned potentials proposed, and r²SCAN+rVV10, optB88-vdW and RPBE are single points on those structures. optB88-vdW is close kin to rev-vdW-DF2, so their agreement shows little, and RPBE has no dispersion, so it binds large fragments too weakly. A star marks what is adsorbed. Each fragment is alone in its cell on a clean face, where a film that grows is crowded and rough. Energies are electronic, with no zero-point energy unless they say so. The slab is Co64, with its lowest 32 atoms held, in a cell of 0.85 nm² by 22.5 Å, with a dipole correction. Its k-mesh is 2×2 shifted for structures and 3×3 shifted for energies, which are extrapolated from a Gaussian smearing of 0.2 eV. Each energy had a search for lower electronic states. rev-vdW-DF2's also tested for a magnet, and the other methods have spin only where it found one. Wavenumbers are with the slab held still, so by the reduced mass the stretch of a bond to one of its atoms is too low, by up to about half where that atom is much the lighter. Reactants and products are each at their lowest found, and apart, from runs that aren't among those timed here. Atoms count as bonded within 1.22 times the sum of their covalent radii plus 0.1 Å, and hollows of different stacking aren't told apart.", "search": "The learned potential PET-MAD began 18 scans and 40 guesses with the bonds half made, and refined the lowest, which it also tried at 24 other places. Another learned potential climbed from 32 copies of the lowest tops. DFT tried 3 of the lowest paths, and a lower one may exist. Moves between sites and conformers are taken to be faster than the step. One calculator jumped between all these structures, which is the likely cause of any warning on its trajectory's energy.", "known_errors": ["Against 15 barriers of small molecules on Ru, Rh, Ir and NiAl, derived from measurements (three are those of functionals that match molecular beams, one of them RPBE), the mean absolute error was 0.41 eV (46% of the mean size) in rev-vdW-DF2, 0.50 (55%) in r²SCAN+rVV10, 0.35 (39%) in optB88-vdW and 0.16 (18%) in RPBE. On average rev-vdW-DF2 put the 7 from the gas 0.56 eV (77%) too low, the 5 splittings on the surface 0.29 eV (31%) too low and the 3 recombinations 0.28 eV (22%) too high. In rev-vdW-DF2, 29 differences between them of over 0.2 eV (0.87 on average) were 58% off, and 86% had the right sign. So rev-vdW-DF2 missed our pass mark (0.2 eV and 25%, with differences under 50% off and 85% right in sign). RPBE met it. Trends between faces are barely tested. No measured case had a halogen, a precursor or a large ligand, or was on Mo or a silicide.", "A random 162 steps were searched again on PET-MAD alone, about three times as hard and from another seed. In rev-vdW-DF2 its top was over 0.1 eV lower (about 14% of a typical barrier) in 24, and that much higher in 11. Only 10 of the lower ones were converged saddles that lead to the products, and those were at most 0.5 eV lower.", "As a test of the program alone, VASP made r²SCAN+rVV10 single points on the same structures for 1099 steps of smaller fragments without spin. Its barriers differed from our DFT code's by a mean 0.004 eV (0.6% of their mean size), and by at most 0.03."], "outcome": "The top is a saddle that was converged on DFT's forces, with a negative curvature along its mode. DFT relaxations from its two sides gave the structures before and after it. Those could stop at 0.05 eV/Å, so either may be a shelf and no true minimum.", "top_above_the_reactants_eV": {"rev-vdW-DF2": 1.1, "r²SCAN+rVV10": 1.2, "optB88-vdW": 1.14, "RPBE": 1.16, "range": "0.10 eV, 9% of their mean size (0.10 eV without RPBE)"}, "reaction_energy_eV": {"rev-vdW-DF2": 0.24, "r²SCAN+rVV10": 0.23, "optB88-vdW": 0.25, "RPBE": 0.2, "range": "0.05 eV, 22% of their mean size (0.02 eV without RPBE)", "signs": "agree"}, "rates": {"about": "By transition-state theory, at kT/h over the highest in free energy of the top and the two sides, with no tunnelling, diffusion or count of equivalent paths. Where two fragments meet, a constant is per site, and is to be multiplied by both coverages. The adsorbate's atoms vibrate harmonically on a rigid slab, with imaginary modes and those under 50 cm⁻¹ raised to that, which understates the entropy of what is loosely bound.", "°C": [200, 300, 400], "forward": {"rev-vdW-DF2_zero_point_change_to_the_top_eV": -0.09, "rev-vdW-DF2_prefactor_over_the_top_at_300_°C_per_s": "1.3e+13", "log10_rate_constant_per_s": {"rev-vdW-DF2": [2.2, 4.2, 5.6], "r²SCAN+rVV10": [1.3, 3.4, 4.9], "optB88-vdW": [1.9, 3.9, 5.4], "RPBE": [1.7, 3.7, 5.2], "range": [0.9, 0.8, 0.7], "range_without_RPBE": [0.9, 0.8, 0.7]}}, "backward": {"rev-vdW-DF2_zero_point_change_to_the_top_eV": 0.02, "rev-vdW-DF2_prefactor_over_the_top_at_300_°C_per_s": "3.8e+12", "log10_rate_constant_per_s": {"rev-vdW-DF2": [3.2, 4.8, 6.0], "r²SCAN+rVV10": [2.1, 3.9, 5.2], "optB88-vdW": [3.0, 4.7, 5.9], "RPBE": [2.2, 4.1, 5.3], "range": [1.1, 0.9, 0.8], "range_without_RPBE": [1.1, 0.9, 0.8]}}}, "in_rev-vdW-DF2": {"apart": {"CCHC(CHC)CHC*": "C to 3 Co (×3); C to 1 Co (×3)", "CHC*": "C to 3 Co (×2)", "CCHCCHC*": "C to 3 Co (×3); C to 1 Co (×2)"}, "along_the_path": {"before": {"eV_against_the_top_on_the_structures_mesh": -1.14, "parting_C4–C8_Å": 1.45, "bonded": "C to 3 Co (×3); C to 1 Co (×4)"}, "top": {"eV_against_the_top_on_the_structures_mesh": 0.0, "parting_C4–C8_Å": 2.03, "bonded": "C to 3 Co (×4); C to 1 Co (×3)"}, "after": {"eV_against_the_top_on_the_structures_mesh": -0.61, "parting_C4–C8_Å": 2.94, "bonded": "C to 3 Co (×5); C to 1 Co (×2)"}}, "at_the_top": {"bonds_to_the_slab_Å": {"C1–Co(s)": [1.87, 1.87, 1.9], "C2–Co(s)": [2.04], "C4–Co(s)": [2.0, 2.21, 2.31], "C5–Co(s)": [2.07], "C7–Co(s)": [1.87, 1.88, 1.91], "C8–Co(s)": [1.9], "C10–Co(s)": [1.83, 1.84, 2.09]}, "own_bonds_Å": {"C1–C2": 1.43, "C2–C4": 1.46, "C4–C5": 1.45, "C5–C7": 1.43, "C8–C10": 1.36}, "bader_charge_e": -1.81, "bader_charges_e": {"C1": -0.47, "C2": -0.09, "C4": -0.22, "C5": -0.08, "C7": -0.52, "C8": -0.24, "C10": -0.42}, "work_function_eV": {"clean": 5.21, "with_it": 4.52}, "d_band_centre_of_the_bonded_atoms_when_clean_eV": -1.39, "moment_of_the_cell_μB": {"clean": 106.89, "with_it": 100.74}, "largest_move_of_a_slab_atom_Å": 0.14, "wavenumbers_cm-1": "396i 210 243 280 348 384 409 423 450 460 485 509 530 553 582 630 662 780 804 902 1011 1100 1134 1172 1276 1281 1339 3007 3017 3131", "structure_Å": "C1 0.00 0.00 1.24; C2 1.15 -0.43 1.97; H3 1.12 -1.25 2.69; C4 2.43 0.19 1.63; C5 3.73 -0.32 2.03; H6 3.82 -1.08 2.81; C7 4.83 0.08 1.22; C8 2.16 2.20 1.84; H9 2.70 2.47 2.75; C10 0.95 2.40 1.26; Co(s) -1.34 -0.68 0.12; Co(s) -0.16 1.50 0.12; Co(s) 1.17 -0.76 -0.05; Co(s) 2.43 1.47 0.10; Co(s) 3.61 -0.73 0.00; Co(s) 4.89 1.53 0.04; Co(s) 6.14 -0.68 0.11; Co(s) 1.16 3.73 0.00"}}, "doubts": ["Some of these results are doubtful; see the notes after them."], "notes_on_the_results": {"doubts": ["CCHC(CHC)CHC* changes the cell's moment by -6.0 μB in rev-vdW-DF2, but by -2.5 in r²SCAN+rVV10, so their magnetic states may differ.", "CCHCCHC* changes the cell's moment by -4.6 μB in rev-vdW-DF2, but by -2.6 in r²SCAN+rVV10, so their magnetic states may differ.", "The top changes the cell's moment by -6.2 μB in rev-vdW-DF2, but by -3.0 in r²SCAN+rVV10, so their magnetic states may differ."]}, "run_times": ["a search for a fragment's poses with the learned potential PET-MAD (74 atoms): 511 s on 16 vCPUs (AMD EPYC).", "a search for a step's saddles with the learned potential PET-MAD (74 atoms): 692 s on 16 vCPUs (AMD EPYC).", "rev-vdW-DF2 search for a saddle and its ends in our DFT code, with the learned potential PET-MAD choosing the steps (74 atoms): 986 s on 16 vCPUs (AMD EPYC).", "rev-vdW-DF2 relaxation of a slab in our DFT code (64 atoms): 82 s on 16 vCPUs (Intel Xeon).", "rev-vdW-DF2 single point on a slab in our DFT code, with a search for lower electronic states, 3 runs (64 to 74 atoms): 138 to 294 s each on 16 vCPUs (AMD EPYC, Intel Xeon).", "r²SCAN+rVV10 single point on a slab in our DFT code, with a search for lower electronic states, 2 runs (64 to 74 atoms): 241 to 436 s each on 16 vCPUs (AMD EPYC).", "optB88-vdW single point on a slab in our DFT code, with a search for lower electronic states, 2 runs (64 to 74 atoms): 277 to 280 s each on 16 vCPUs (Intel Xeon).", "RPBE single point on a slab in our DFT code, with a search for lower electronic states, 2 runs (64 to 74 atoms): 124 to 188 s each on 16 vCPUs (AMD EPYC).", "searches for saddles and their ends with a learned potential, and not DFT (74 atoms): 12 s on one shared H100.", "rev-vdW-DF2 force constants of an adsorbate by finite differences in our DFT code, 2 runs (74 atoms): 1,225 to 1,825 s each on 16 vCPUs (Intel Xeon)."]}